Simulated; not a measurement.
{"formula": "Ba2Cu2NiF12", "space_group": "P-1", "property": "electric field gradients and quadrupole couplings", "method": {"name": "r²SCAN+U (U = 3 eV on Cu and 2.4 eV on Ni)", "program": "our DFT code", "known_error": "In our tests on 74 crystals, none a known magnet or with a U, 83 quadrupole couplings lay typically 10% from the measured ones, but small ones can be far off, and in four salts with nearly degenerate d orbitals Fe's Mössbauer splittings were mostly 1.6 to 3 times too large."}, "notes": ["The gradients are for atoms at rest. Vzz is the tensor's principal value of largest size. A coupling is the size of eQVzz/h, for the isotope's tabulated quadrupole moment Q (Stone, IAEA, INDC(NDS)-0833, 2021). A site's number counts its element's sites in the structure's order.", "The gradient at Ni is less sure than the known error says. In our repeats of gradients over 0.3 × 10²¹ V/m² that passed our other checks, our DFT code's and VASP's sizes differed by over a quarter at 17 of 48 sites of Ni and 12 of 44 of Ir, against 4% of all others.", "The gradients are those of the magnetic state, whose order, uneven filling of the orbitals or slight distortion can give a site a gradient or an asymmetry that the structure's symmetry forbids. Where it makes a site's atoms differ, the largest is given. An NQR line leaves out the hyperfine field of that order, which would split it.", "The remaining notes are on the crystal's structure and ground state.", "In our tests on five chlorides and bromides, the gap in r²SCAN with a U was up to 1.5 eV too narrow. We have tested no fluoride, whose gap may be several eV too narrow.", "r²SCAN+U can choose the wrong magnetic order, or give one to a crystal that really has none.", "Where Cu is beyond divalent, the gap and the moments can be false: r²SCAN with a U gave both to LaCuO₃, whose films are paramagnetic metals (Wang et al., arXiv:2504.07369, 2025)."], "caution": "The crystal's structure or ground state is in some doubt; see the notes after the results.", "values": {"sites": {"Ba": {"Vzz_1e21_V_per_m2": 4.84, "asymmetry": 0.1, "isotope": "137Ba", "quadrupole_coupling_size_MHz": 27.6, "highest_NQR_line_MHz": 13.8}, "Cu": {"Vzz_1e21_V_per_m2": -4.19, "asymmetry": 0.1, "Vzz_axis": "towards a neighbouring F", "isotope": "63Cu", "quadrupole_coupling_size_MHz": 22.3, "highest_NQR_line_MHz": 11.2}, "Ni": {"Vzz_1e21_V_per_m2": -5.23, "asymmetry": 0.18, "isotope": "61Ni", "quadrupole_coupling_size_MHz": 20.5, "highest_NQR_line_MHz": 10.3}, "F1": {"Vzz_1e21_V_per_m2": 9.1, "asymmetry": 0.26}, "F2": {"Vzz_1e21_V_per_m2": 14.1, "asymmetry": 0.25}, "F3": {"Vzz_1e21_V_per_m2": -9.09, "asymmetry": 0.53}, "F4": {"Vzz_1e21_V_per_m2": 12.6, "asymmetry": 0.1}, "F5": {"Vzz_1e21_V_per_m2": 15.8, "asymmetry": 0.37}, "F6": {"Vzz_1e21_V_per_m2": 13.5, "asymmetry": 0.2}}}, "structure": {"cell": {"a": 5.252, "b": 6.838, "c": 7.455, "alpha": 63.49, "beta": 70.82, "gamma": 73.84}, "sites": [["Ba", "2i", 0.206, 0.295, 0.2512], ["Cu", "2i", 0.438, 0.7214, 0.3415], ["Ni", "1a", 0, 0, 0], ["F", "2i", 0.0541, 0.7104, -0.0006], ["F", "2i", 0.1102, 0.8829, 0.2662], ["F", "2i", 0.2537, 0.4664, 0.5416], ["F", "2i", 0.3271, 0.8397, 0.5428], ["F", "2i", 0.38, 0.0358, 0.8365], ["F", "2i", 0.474, 0.4041, 0.851]], "relaxed_in": "r²SCAN+U (U = 3 eV on Cu and 2.4 eV on Ni)", "starting_structure": "a guess, made by putting other elements into another crystal's structure, and relaxing or resizing it with learned potentials"}, "ground_state": {"method": "r²SCAN+U", "program": "our DFT code", "energy_above_hull_meV_per_atom": 0, "magnetic_order": "ferrimagnetic", "kind_of_order_is_decided_in_this_method": false}, "notes_on_the_results": {"notes": ["By Löwdin's projections, Cu's d orbitals hold 8.83 electrons, and dxy + dx²−y² − (dxz + dyz)/2 − dz² is 0.00, with z along the axis of Vzz. These counts move charge from anions to cations, so they compare only between sites with like neighbours, and to about 0.03 electron. A positive imbalance makes Vzz more positive, but uneven p orbitals, which aren't counted, often outweigh it.", "The remaining notes are on the crystal's structure and ground state.", "The magnetic order is undecided, since the lowest states are too close to rank with confidence.", "The gap depends on the order: in r²SCAN+U and on the same k-points, another state, with opposed spins and no net moment, has a gap that is 0.09 eV wider.", "The electrons with a U may settle in several states, and this is the lowest that a search found in this cell."]}, "run_times": {"this_property": ["Our DFT code, r²SCAN+U single point with electric field gradients (17 atoms, 210 k-points, spin-polarised): 57 s on 16 vCPUs (AMD EPYC).", "Our DFT code, r²SCAN+U single point (17 atoms, 210 k-points, spin-polarised): 93 s on 16 vCPUs (AMD EPYC).", "Together these used 40 vCPU-minutes."]}}